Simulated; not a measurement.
{"formula": "VCo3Ni4", "space_group": "I4/mmm", "property": "Bader charges", "method": {"name": "r²SCAN, with Bader's analysis of the density", "program": "our DFT code", "known_error": "In our tests on over 100 crystals, our DFT code's and VASP's mean charges of an element differed by 0.01 e in the median, and by about 0.3 e at most, in perchlorates, where our DFT code's match a calculation with all the electrons."}, "notes": ["Sites are numbered by element in the order of the structure's list, and are given only where an element's atoms differ by 0.05 e or more.", "A Bader charge is not an oxidation state: in a salt it's usually smaller, and in an alloy it also counts how the atoms share the space.", "Our own script averages the atoms' charges, and gives any maximum of the density on a bond between two like atoms of a non-metal or metalloid to those atoms.", "Electrons between the atoms, as in an electride, count as an atom's unless the density has a maximum there.", "The remaining notes are on the crystal's structure and ground state.", "r²SCAN puts the magnetic metals Cr, Fe and Co too low in energy beside many of their compounds, so one that has been made can seem unstable, most of all where that element is among its competing phases.", "r²SCAN can give a metal moments that are too large, or that the real one lacks, and can choose the wrong order."], "structure": {"cell": {"a": 3.454, "c": 14.547}, "sites": [["V", "2a", 0, 0, 0], ["Co", "2b", 0, 0, 0.5], ["Co", "4e", 0, 0, 0.2515], ["Ni", "8g", 0, 0.5, 0.1243]], "relaxed_in": "r²SCAN", "starting_structure": "a calculated one from the Alexandria database"}, "values": {"mean_charges_e": {"V": 1.13, "Co": 0.02, "Ni": -0.29}, "charges_of_unlike_sites_e": {"Co1": -0.25, "Co2": 0.15}, "mean_basin_volumes_Å3": {"V": 9.0, "Co": 10.9, "Ni": 11.3}}, "ground_state": {"method": "r²SCAN", "program": "our DFT code", "energy_above_hull_meV_per_atom": 61, "magnetic_order": "ferrimagnetic"}, "run_times": {"this_property": ["Our DFT code, r²SCAN single point with Bader charges (8 atoms, 1,125 k-points, spin-polarised): 1.7 min on 4 vCPUs (AMD EPYC)."]}}